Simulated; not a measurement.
{"formula": "NiSe", "space_group": "P-3m1", "property": "relaxed structure and formation energy", "method": {"name": "r²SCAN+rVV10", "program": "dft", "known_error": "On layered crystals in our tests, it missed measured formation enthalpies by 0.08 eV per atom and volumes by 1.9% on average. Its competing phases and elements may have used any of our builds. Put on one zero, their energies agreed within 0.13 meV per atom in nine of ten, but about one magnetic run in fifty ended in another state."}, "notes": ["A learned potential took the relaxation's first steps, and DFT finished it. No distortion of lower symmetry was looked for, except any that an order of spins or orbitals brings, so the crystal may be unstable against one.", "The hull is built from a list of measured and predicted phases of these elements, in the same method. Most of those were relaxed by a learned potential and then loosely by DFT, which in a few left the potential's cell as it was.", "In our tests the cohesive energies of 22 transition metals missed by 0.4 eV per atom on average, and a compound carries its elements' errors in proportion.", "The states at the Fermi level are averaged over about 0.1 eV.", "The formation energy is relative to ferromagnetic fcc Ni and trigonal Se."], "values": {"formation_energy_eV_per_atom": -0.273, "energy_above_hull_meV_per_atom": 87, "cohesive_energy_eV_per_atom": 4.08, "band_gap_eV": 0.0, "states_at_fermi_level_per_eV_per_atom": 0.85, "unenhanced_sommerfeld_coefficient_mJ_per_K2_per_mol_of_atoms": 2.0, "density_g_per_cm3": 6.2, "volume_Å3_per_atom": 18.44, "magnetic_order": "none", "dimensions_of_bonding": 2, "is_polar": false, "nearest_neighbours_Å": {"Ni–Se": 2.3}, "neighbours": {"Ni": "4 Se (3 at 2.30 and 1 at 2.31 Å) and 3 Ni at 2.61 Å [NiSe₄ tetrahedron]", "Se": "4 Ni (3 at 2.30 and 1 at 2.31 Å)"}, "lowest_mixture_of_other_formulas": [{"formula": "Ni3Se4", "space_group": "Fd-3m", "share_of_atoms": 0.583, "formation_energy_eV_per_atom": -0.378, "structure_is_from": "the Materials Project"}, {"formula": "Ni3Se2", "space_group": "R32", "share_of_atoms": 0.417, "formation_energy_eV_per_atom": -0.295, "structure_is_from": "the Materials Project"}], "energy_above_that_mixture_meV_per_atom": 70}, "measured": ["Measured on NiSe (phase not stated): cohesive energy 728 kJ/mol (heats of formation).", "Measured on NiSe (phase not stated): density 7.2 g/cm³ (300 K).", "Measured on NiSe (mäkinenite (γ), R3m): density 7.22 g/cm³ (calculated from X-ray cell).", "Measured on NiSe (phase not stated): formation enthalpy -14.1 kcal/mol (298 K).", "Measured on NiSe (phase not stated): formation enthalpy -74.893 kJ/mol.", "Measured on NiSe (P63/mmc): volume 15.55 Å³/atom (diffraction).", "Measured on NiSe (P63/mmc): volume 15.51 Å³/atom (diffraction)."], "structure": {"cell": {"a": 3.722, "c": 6.147}, "sites": [["Ni", "2d", "1/3", "2/3", 0.1205], ["Se", "2d", "1/3", "2/3", 0.7444]], "relaxed_in": "r²SCAN+rVV10", "before_relaxation": {"source": "a calculated one from the Alexandria database", "space_group": "P-3m1", "cell": {"a": 3.744, "c": 6.618}, "sites": [["Ni", "2d", "1/3", "2/3", 0.1113], ["Se", "2d", "1/3", "2/3", 0.7555]]}}, "notes_on_the_results": {"notes": ["Through its 4 Se, Ni shares edges with 3 Ni, and corners with 6 Ni (Ni–Se–Ni 108°).", "The strongest bonds, judged by their lengths, form layers, and the shortest contact between those is Se–Se at 3.69 Å.", "The crystal lies 87 meV per atom above another structure of this formula, a measured one (COD 1538817) in space group P6_3/mmc. That structure has a formation energy of −0.360 eV per atom and 15.9 Å³ per atom, and is listed with 4 atoms in its primitive cell. On its own mesh of k-points, that structure's gap is 0.3 eV in r²SCAN+rVV10 (a full calculation may find another magnetic order, and a gap that differs by about 1 eV).", "No lower state came from starting with parallel or opposed spins."]}, "run_times": {"relaxation_and_ground_state": ["The learned potential PET-OMat, first guess at the structure, which DFT may not use (4 atoms): 8 s on 4 vCPUs (AMD EPYC).", "r²SCAN+rVV10 single point, 7 runs (4 atoms): from 5 s (144 k-points, spin-polarised) to 11 s (756 k-points, spin-polarised, light settings) on 4 vCPUs (AMD EPYC), summing to 49 s.", "r²SCAN+rVV10 single point, 4 runs (8 atoms, spin-polarised, light settings): from 6 s (378 k-points) to 13 s (432 k-points) on 16 vCPUs, summing to 43 s.", "r²SCAN+rVV10 relaxation (4 atoms, 576 k-points, 10 steps): 15 s on 4 vCPUs (AMD EPYC).", "r²SCAN+rVV10 relaxation (4 atoms, 3,564 k-points, 6 steps): 17 s on 16 vCPUs (Intel Xeon).", "r²SCAN+rVV10 single point with band energies (4 atoms, 756 k-points, bands at 333 k-points): 8 s on 4 vCPUs (AMD EPYC).", "Together these used 21 vCPU-minutes."]}}